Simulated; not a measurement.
{"material": "amorphous SiO₂/largely crystalline HfO₂ with an oxide layer of 75% Zr and 25% Ge", "family": "dipole layers between amorphous silica and largely crystalline hafnia", "design": {"dopant": "Zr", "codopant": "Ge", "share": 25}, "added_cations_1e14_per_cm2": {"Ge": 1.81, "Zr": 5.44}, "method": "Learned potentials made this structure. NEP89 quenched the two films, and PET-MAD relaxed them, and then, with every mass set to 25 u, melted the middle of the stack at 5000 K, held it at 3200 K for 4.5 ps, cooled it to 1400 K in 9 ps and then to 100 K, and relaxed it. r²SCAN at 500 eV (PAW, Γ point, dipole correction) then relaxed it for up to 12 steps, towards 0.12 eV/Å. Atoms tagged 0 stayed where the potentials put them, and those tagged 2 moved as one body. The undoped stacks' and crystalline oxides' values were calculated beforehand in the DFT code, with the same PAW files. A threshold shift is the vacuum step of a blank, which is the same stack with a layer of HfO₂, less this stack's.", "check_against_measurements": "This method missed its check: for six elements, differences between mean shifts were 0.32 V off, where 0.25 was allowed and predicting no change gives 0.44. That supports a large change's direction, and not its size. The other quantities are unchecked. No measured shift was compared for Ge. No measured shift was compared for Zr.", "limits": "There is no silicon channel, gate metal or fixed charge, and the layer was put at the interface by hand. The potentials have no explicit long-range electrostatics. PET-MAD's energies favour large dipoles more than r²SCAN's do, so it probably exaggerates differences between layers. The slab's free faces can set its gap. The melt's height is fixed by an assumed volume for each oxide, which the added thickness mostly repeats.", "note": "This is one small glass. Its step scatters from glass to glass by 0.6 to 1.2 V, depending on the layer, so only the mean of many is a prediction. A state's shares are as the DFT code divides it among the atoms, and another division would give other shares.", "zero_of_the_shifts": "The blank only adds HfO₂ to HfO₂, which should shift nothing, yet its vacuum step lies 0.26 ± 0.05 V from that of the stack with no layer, for an unknown cause. So the zero of these shifts is unsure by about that much, and those from the blank were mostly more negative than the measured ones. This layer's mean shift is negative from the blank and positive from the stack with no layer, so the calculation doesn't show which way it moves a threshold.", "threshold_shift_of_all_cells_V": {"mean": -0.097, "standard_error": 0.07, "cells": 127, "mean_from_the_stack_with_no_layer": 0.168}, "r2SCAN": {"vacuum_step_hafnia_less_silica_eV": -1.082, "slab_gap_eV": 4.011, "highest_filled_state_shares": {"Si": 0.0, "O": 0.95, "Hf": 0.03, "Zr": 0.02, "Ge": 0.0}, "lowest_empty_state_shares": {"Si": 0.0, "O": 0.44, "Hf": 0.52, "Zr": 0.03, "Ge": 0.01}, "threshold_shift_V": -0.159, "largest_force_left_eV_per_angstrom": 0.115, "dopants": {"Ge": {"effective_coordination_number": 3.96, "oxygen_bond_angstrom": 1.759, "share_of_its_oxygens_on_Si": 0.25, "share_of_its_oxygens_on_Hf": 0.38}, "Zr": {"effective_coordination_number": 4.87, "oxygen_bond_angstrom": 2.05, "share_of_its_oxygens_on_Si": 0.38, "share_of_its_oxygens_on_Hf": 0.46}}, "Si_O_Si_bridges": 42, "oxygens_on_one_Si": 12, "O_O_bonds": 0}, "structure_from_the_learned_potentials": {"cell_angstrom": [10.5, 10.5, 29.0], "elements": "Si Si O O O O Si Si O Si Si Si O O Si O O O O O Si Si Si O Si Si O O Si Si O Si O O O O O Si Si O O O O O O O O O O O Si O Si O O O Si O O O Si O O O O O O O O Si Si O O O O O Hf Hf Hf O O O Hf O O O O O Hf O Hf O Hf O O O O Hf O O Hf O Hf Hf Hf O O Hf Hf O Hf O O O O O Hf O O O O O Hf Hf Hf O Hf O Hf O O O O O O Hf O O O O O Hf O Hf O Zr O O O Zr O O Zr O Zr O Ge O O O O Zr O Ge O Zr O O", "tags": "111011101000100000101010100111110001000011100110010010100101111001100101112111111212122221212121122212221112112222121112212121122211112222221121111111111111111111111111", "positions_angstrom": [[1.165, 2.887, 12.086], [8.218, 0.966, 9.132], [1.99, 5.733, 9.513], [2.651, 1.291, 7.154], [3.271, 9.473, 11.238], [0.338, 9.333, 11.662], [4.17, 9.444, 12.6], [8.625, 1.405, 6.044], [6.911, 7.029, 12.807], [2.862, 2.906, 7.084], [1.826, 6.92, 8.437], [10.411, 3.842, 5.994], [4.188, 0.302, 13.521], [6.499, 3.457, 7.318], [7.624, 4.631, 7.362], [4.256, 3.054, 6.163], [7.015, 5.874, 6.538], [8.949, 10.359, 5.622], [5.672, 9.247, 12.015], [7.37, 8.236, 5.496], [0.284, 0.238, 10.886], [3.783, 0.12, 7.191], [2.598, 4.288, 9.882], [3.461, 9.398, 6.16], [7.021, 8.389, 11.858], [7.291, 8.768, 8.702], [8.755, 1.414, 7.687], [8.178, 9.307, 12.586], [9.498, 4.852, 12.419], [7.84, 3.902, 10.152], [8.088, 4.365, 13.349], [0.871, 4.551, 16.511], [2.096, 7.242, 5.291], [6.136, 8.044, 7.812], [7.091, 1.838, 5.558], [5.183, 3.883, 13.285], [9.135, 4.276, 6.907], [0.604, 6.722, 5.778], [6.324, 7.329, 6.348], [3.176, 3.6, 8.543], [2.652, 2.85, 12.782], [1.97, 0.558, 15.242], [7.705, 2.339, 9.792], [7.843, 4.937, 8.925], [9.776, 2.42, 5.412], [7.348, 8.129, 10.247], [1.734, 8.31, 9.277], [1.421, 3.504, 6.577], [3.222, 7.095, 7.614], [9.189, 4.261, 10.955], [3.409, 7.758, 6.136], [8.639, 8.682, 7.743], [6.689, 3.531, 12.697], [4.869, 7.239, 5.627], [3.701, 8.211, 13.525], [10.0, 7.893, 5.513], [8.78, 8.806, 6.094], [1.536, 0.322, 9.856], [7.026, 10.352, 8.95], [6.622, 4.105, 11.199], [3.686, 4.113, 12.579], [6.92, 2.892, 16.314], [1.406, 3.431, 10.57], [5.224, 0.85, 6.967], [3.758, 9.966, 8.652], [9.776, 6.409, 12.512], [3.808, 4.367, 10.974], [0.204, 5.249, 5.158], [0.657, 6.54, 7.396], [2.614, 9.606, 9.765], [5.748, 2.313, 6.446], [9.39, 0.375, 10.069], [8.581, 4.215, 17.968], [6.257, 2.496, 20.111], [7.89, 2.469, 23.837], [9.225, 1.289, 17.643], [7.497, 5.999, 18.411], [4.772, 4.204, 19.691], [4.959, 7.586, 19.687], [8.81, 7.607, 14.837], [1.202, 0.899, 18.044], [2.64, 5.974, 23.831], [10.014, 7.909, 19.684], [10.332, 2.472, 23.78], [7.304, 10.427, 15.537], [7.892, 5.968, 23.832], [2.634, 9.473, 23.834], [10.286, 7.724, 21.823], [9.037, 7.721, 23.41], [4.308, 5.682, 15.575], [6.45, 9.469, 22.31], [1.024, 2.645, 20.084], [9.038, 0.718, 23.412], [0.986, 5.92, 20.221], [7.563, 4.215, 22.02], [10.362, 9.449, 16.685], [6.019, 8.043, 15.316], [3.784, 0.72, 23.41], [5.036, 0.719, 21.825], [7.565, 0.716, 22.024], [2.045, 2.636, 18.355], [5.037, 7.718, 21.823], [3.784, 7.722, 23.407], [3.786, 4.221, 23.411], [10.2, 0.599, 19.551], [5.646, 9.446, 20.177], [5.984, 4.43, 18.11], [1.2, 5.974, 22.304], [6.143, 9.394, 16.747], [6.232, 5.92, 20.132], [6.45, 5.968, 22.309], [7.564, 7.72, 22.022], [5.036, 4.219, 21.827], [10.288, 0.72, 21.824], [10.026, 5.059, 15.797], [10.333, 5.973, 23.777], [2.3, 6.19, 18.617], [6.348, 0.678, 18.14], [3.435, 4.305, 17.997], [2.314, 7.724, 22.016], [2.315, 0.723, 22.018], [0.81, 7.501, 18.21], [6.449, 2.466, 22.31], [7.679, 2.306, 18.26], [1.198, 9.473, 22.304], [8.969, 2.44, 19.889], [5.172, 0.833, 19.723], [10.328, 9.473, 23.779], [1.201, 2.472, 22.306], [2.639, 2.473, 23.836], [0.873, 9.481, 20.222], [1.03, 7.668, 14.544], [8.875, 6.011, 19.926], [7.059, 5.47, 15.548], [5.075, 9.469, 23.777], [9.037, 4.217, 23.407], [5.081, 2.469, 23.784], [5.083, 5.973, 23.783], [7.886, 9.469, 23.842], [2.315, 4.222, 22.02], [3.711, 5.848, 20.078], [9.946, 4.269, 19.768], [10.287, 4.218, 21.821], [0.194, 0.772, 16.044], [9.274, 2.064, 14.982], [5.04, 4.052, 16.287], [0.79, 4.462, 18.187], [4.136, 2.357, 15.74], [1.302, 3.019, 16.31], [2.94, 6.751, 14.582], [9.982, 10.199, 14.251], [0.401, 1.467, 11.968], [10.105, 8.351, 13.213], [6.254, 7.7, 18.115], [8.437, 3.837, 15.472], [2.926, 5.38, 13.219], [3.674, 0.739, 15.169], [3.743, 2.203, 19.405], [7.098, 2.026, 13.023], [0.226, 3.92, 12.949], [4.399, 10.124, 16.335], [8.18, 0.522, 13.955], [3.48, 7.782, 18.446], [7.17, 6.996, 14.595], [8.937, 9.57, 19.524], [10.354, 7.579, 16.365], [8.838, 7.26, 17.7], [1.799, 5.9, 16.389]]}, "structure_after_r2SCAN": {"cell_angstrom": [10.5, 10.5, 29.0], "elements": "Si Si O O O O Si Si O Si Si Si O O Si O O O O O Si Si Si O Si Si O O Si Si O Si O O O O O Si Si O O O O O O O O O O O Si O Si O O O Si O O O Si O O O O O O O O Si Si O O O O O Hf Hf Hf O O O Hf O O O O O Hf O Hf O Hf O O O O Hf O O Hf O Hf Hf Hf O O Hf Hf O Hf O O O O O Hf O O O O O Hf Hf Hf O Hf O Hf O O O O O O Hf O O O O O Hf O Hf O Zr O O O Zr O O Zr O Zr O Ge O O O O Zr O Ge O Zr O O", "tags": "111011101000100000101010100111110001000011100110010010100101111001100101112111111212122221212121122212221112112222121112212121122211112222221121111111111111111111111111", "positions_angstrom": [[1.15, 2.916, 12.074], [8.167, 1.004, 9.123], [2.009, 5.755, 9.524], [2.651, 1.291, 7.154], [3.133, 9.543, 11.19], [0.26, 9.348, 11.543], [4.08, 9.478, 12.5], [8.625, 1.405, 6.044], [6.745, 6.961, 12.671], [2.862, 2.906, 7.084], [1.826, 6.92, 8.437], [10.411, 3.842, 5.994], [4.15, 0.347, 13.391], [6.499, 3.457, 7.318], [7.624, 4.631, 7.362], [4.256, 3.054, 6.163], [7.015, 5.874, 6.538], [8.949, 10.359, 5.622], [5.546, 9.206, 11.859], [7.37, 8.236, 5.496], [0.253, 0.288, 10.838], [3.783, 0.12, 7.191], [2.596, 4.299, 9.87], [3.461, 9.398, 6.16], [6.889, 8.332, 11.761], [7.291, 8.768, 8.702], [8.755, 1.414, 7.687], [8.041, 9.25, 12.47], [9.427, 4.811, 12.349], [7.754, 3.88, 10.118], [8.009, 4.375, 13.275], [0.717, 4.52, 16.251], [2.096, 7.242, 5.291], [6.136, 8.044, 7.812], [7.091, 1.838, 5.558], [5.128, 3.964, 13.283], [9.135, 4.276, 6.907], [0.604, 6.722, 5.778], [6.324, 7.329, 6.348], [3.176, 3.6, 8.543], [2.622, 2.917, 12.8], [1.823, 0.508, 15.02], [7.526, 2.344, 9.721], [7.843, 4.937, 8.925], [9.776, 2.42, 5.412], [7.31, 8.069, 10.191], [1.69, 8.334, 9.214], [1.421, 3.504, 6.577], [3.222, 7.095, 7.614], [9.118, 4.096, 10.938], [3.409, 7.758, 6.136], [8.639, 8.682, 7.743], [6.605, 3.584, 12.622], [4.869, 7.239, 5.627], [3.584, 8.282, 13.447], [10.0, 7.893, 5.513], [8.78, 8.806, 6.094], [1.454, 0.353, 9.745], [7.026, 10.352, 8.95], [6.537, 4.182, 11.137], [3.638, 4.178, 12.546], [6.727, 2.823, 16.118], [1.397, 3.462, 10.56], [5.224, 0.85, 6.967], [3.758, 9.966, 8.652], [9.669, 6.375, 12.325], [3.816, 4.351, 10.944], [0.204, 5.249, 5.158], [0.657, 6.54, 7.396], [2.543, 9.642, 9.699], [5.748, 2.313, 6.446], [9.324, 0.511, 10.116], [8.404, 4.154, 17.694], [6.022, 2.444, 19.861], [7.638, 2.421, 23.58], [9.027, 1.247, 17.414], [7.28, 5.966, 18.155], [4.561, 4.16, 19.441], [4.725, 7.535, 19.435], [8.663, 7.541, 14.637], [1.01, 0.86, 17.801], [2.389, 5.925, 23.574], [9.764, 7.869, 19.439], [10.08, 2.423, 23.523], [7.14, 10.39, 15.334], [7.64, 5.919, 23.575], [2.382, 9.424, 23.577], [10.034, 7.676, 21.566], [8.785, 7.672, 23.152], [4.176, 5.718, 15.447], [6.198, 9.42, 22.052], [0.806, 2.608, 19.822], [8.786, 0.67, 23.155], [0.752, 5.841, 19.972], [7.311, 4.167, 21.763], [10.192, 9.415, 16.49], [5.878, 8.008, 15.14], [3.532, 0.672, 23.153], [4.784, 0.67, 21.568], [7.313, 0.668, 21.767], [1.848, 2.59, 18.102], [4.785, 7.67, 21.566], [3.532, 7.673, 23.15], [3.535, 4.172, 23.154], [9.991, 0.553, 19.296], [5.391, 9.395, 19.922], [5.802, 4.385, 17.884], [0.949, 5.925, 22.047], [5.992, 9.368, 16.564], [6.002, 5.872, 19.878], [6.198, 5.919, 22.052], [7.312, 7.672, 21.765], [4.784, 4.171, 21.57], [10.036, 0.672, 21.567], [9.874, 5.067, 15.572], [10.081, 5.924, 23.52], [2.09, 6.129, 18.384], [6.182, 0.602, 17.943], [3.248, 4.257, 17.76], [2.062, 7.676, 21.758], [2.064, 0.675, 21.761], [0.582, 7.42, 17.998], [6.198, 2.418, 22.053], [7.467, 2.231, 18.053], [0.946, 9.425, 22.047], [8.747, 2.399, 19.659], [4.937, 0.782, 19.474], [10.076, 9.425, 23.522], [0.949, 2.424, 22.049], [2.387, 2.424, 23.578], [0.644, 9.426, 19.956], [0.88, 7.678, 14.389], [8.648, 5.96, 19.665], [6.903, 5.428, 15.426], [4.823, 9.42, 23.52], [8.786, 4.169, 23.15], [4.829, 2.42, 23.526], [4.831, 5.924, 23.526], [7.634, 9.421, 23.585], [2.063, 4.174, 21.763], [3.486, 5.793, 19.841], [9.74, 4.229, 19.507], [10.035, 4.17, 21.564], [0.025, 0.728, 15.813], [9.109, 2.038, 14.792], [4.88, 4.034, 16.069], [0.598, 4.406, 17.921], [3.95, 2.333, 15.601], [1.127, 2.983, 16.047], [2.825, 6.813, 14.485], [9.816, 10.181, 14.07], [0.458, 1.468, 11.95], [9.982, 8.324, 13.038], [6.045, 7.655, 17.901], [8.294, 3.79, 15.394], [2.861, 5.475, 13.081], [3.522, 0.723, 15.01], [3.527, 2.15, 19.146], [6.956, 2.055, 12.866], [0.179, 3.934, 12.915], [4.24, 10.101, 16.174], [8.013, 0.515, 13.767], [3.249, 7.728, 18.19], [7.021, 6.939, 14.449], [8.707, 9.544, 19.273], [10.166, 7.548, 16.17], [8.608, 7.257, 17.463], [1.659, 5.855, 16.178]]}, "run_times": ["melt and quench of 2 cells with the learned potential PET-MAD, 64 runs (168 atoms): 2,061 to 4,903 s each on 4 vCPUs (AMD EPYC, Intel Xeon).", "r²SCAN relaxation, 128 runs (168 atoms): 101 to 600 s each on 16 vCPUs (AMD EPYC, Intel Xeon).", "HSE06 single point, 4 runs (168 atoms): 434 to 776 s each on 16 vCPUs (AMD EPYC, Intel Xeon)."]}